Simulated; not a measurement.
{"formula": "Sc2Ti2GeSi", "space_group": "P4mm", "property": "orbital make-up of the electronic states", "method": {"name": "r²SCAN, with Löwdin's projections of the states", "program": "our DFT code", "known_error": "In our tests on 61 crystals, our DFT code and VASP agreed within 0.05 eV on a centre and 1 point on a share nine times in ten, but another choice of orbitals often changes a share by 10 to 60% of itself, and typically moves a centre by 0.1 eV, or by 0.3 for an early metal's d and 0.7 for a metal's p."}, "notes": ["Our DFT code projects the states on free atoms' orbitals, made orthogonal by Löwdin's method, and our own script averages over energy, so counts and shares are approximate.", "A shell's centre is the mean energy of the middle 80% of its filled states, over all its element's atoms, and its marks are the means around their 10% and 90% points. Its count includes its share of the bonds, so a formally empty shell has one too.", "Energies are from the Fermi level, and states are counted down to −17 eV. A shell may have gaps between its marks, so its centre is a mean and needn't be a level. Weight in a distant band can pull a mark far out, and the centre too.", "Densities of states are of both spins, and are converged to about 5%, except beside narrow peaks and in dips. Those at the Fermi level are averaged over about 0.1 eV, so beside a steep edge they take in its tail.", "The rest of the states lies in shells that aren't named, such as most elements' outer s, or in no orbital, as between the atoms. Most metals' empty p shells aren't projected on, so their neighbours' counts and shares take in part of that weight.", "The d shell of Sc is wide enough to take in part of the neighbours' states, so its weight in the filled states and at the Fermi level can be too high.", "The remaining notes are on the crystal's structure and ground state.", "r²SCAN can give a metal moments that are too large, or that the real one lacks, and can choose the wrong order."], "structure": {"cell": {"a": 3.895, "c": 7.277}, "sites": [["Sc", "1a", 0, 0, 0], ["Sc", "1b", 0.5, 0.5, 0.3059], ["Ti", "2c", 0.5, 0, 0.6576], ["Ge", "1a", 0, 0, 0.3937], ["Si", "1b", 0.5, 0.5, 0.9122]], "relaxed_in": "r²SCAN", "starting_structure": "a calculated one from the Open Quantum Materials Database"}, "values": {"filled_shells": {"Sc 3d": {"electrons_per_atom": 1.8, "centre_eV": -1.67, "lower_mark_eV": -5.3, "upper_mark_eV": -0.3}, "Ti 3d": {"electrons_per_atom": 2.9, "centre_eV": -1.55, "lower_mark_eV": -3.9, "upper_mark_eV": -0.5}, "Ge 4s": {"electrons_per_atom": 1.4, "centre_eV": -8.82, "lower_mark_eV": -9.5, "upper_mark_eV": -6.8}, "Ge 4p": {"electrons_per_atom": 3.4, "centre_eV": -2.58, "lower_mark_eV": -4.2, "upper_mark_eV": -1.1}, "Si 3p": {"electrons_per_atom": 3.4, "centre_eV": -2.58, "lower_mark_eV": -4.1, "upper_mark_eV": -1.1}}, "states_at_the_fermi_level_per_eV_per_atom": 0.44, "mean_states_per_eV_per_atom_in_ranges_from_the_fermi_level": {"−1.5 to 0 eV": 0.75, "−0.3 to 0 eV": 0.44, "0 to 0.3 eV": 0.71, "0 to 1.5 eV": 0.78}, "shares_at_the_fermi_level_percent": {"Sc 3d": 45, "Ti 3d": 43, "Ge 4p": 3, "Si 3p": 3, "the rest": 6}, "states_at_the_fermi_level_per_eV_per_atom_of_its_element": {"Sc 3d": 0.59, "Ti 3d": 0.56, "Ge 4s": 0.003, "Ge 4p": 0.07, "Si 3p": 0.069}}, "ground_state": {"method": "r²SCAN", "program": "our DFT code", "energy_above_hull_meV_per_atom": 0, "magnetic_order": "antiferromagnetic"}, "notes_on_the_results": {"notes": ["Within 1.5 eV of the Fermi level the density of states, per eV and atom and averaged over about 0.1 eV, is highest (1.39) at −0.95 eV. It stays above half of that from −1.23 to −0.58 eV. Within 1.5 eV of the Fermi level it is lowest (0.39) at −1.40 eV."]}, "run_times": {"this_property": ["Our DFT code, r²SCAN single point with density of states (12 atoms, 243 k-points, 1,445-point k-mesh for the density of states, spin-polarised): 49 s on 16 vCPUs (AMD EPYC)."]}}